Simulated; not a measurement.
{"formula": "K3Ac2NpTe6", "space_group": "C2/m", "property": "electric field gradients and quadrupole couplings", "method": {"name": "r²SCAN+rVV10", "program": "dft", "known_error": "In our tests on 74 crystals, none a known magnet or with a U, 83 quadrupole couplings lay typically 10% from the measured ones, but small ones can be far off, and in four salts with nearly degenerate d orbitals Fe's Mössbauer splittings were mostly 1.6 to 3 times too large."}, "notes": ["The gradients are for atoms at rest. Vzz is the tensor's principal value of largest size. A coupling is the size of eQVzz/h, for the isotope's tabulated quadrupole moment Q (Stone, IAEA, INDC(NDS)-0833, 2021). A site's number counts its element's sites in the structure's order.", "Spin–orbit coupling is left out, which can move the gradients at and beside Np and Te. In our tests it moved some heavy elements' by next to nothing, and Bi's in Bi₂Se₃ by over half.", "We haven't compared a gradient at Ac with measurement, so the known error doesn't cover it.", "The gradients are those of the magnetic state, whose order, uneven filling of the orbitals or slight distortion can give a site a gradient or an asymmetry that the structure's symmetry forbids. Where it makes a site's atoms differ, the largest is given. An NQR line leaves out the hyperfine field of that order, which would split it.", "The remaining notes are on the crystal's structure and ground state.", "A partly filled 5f shell has several states in r²SCAN, and a calculation can end in one that is up to 0.1 eV per atom above the lowest, with another gap and another ranking of the magnetic orders.", "The ground state's moments on neptunium are the spins alone, without the orbital moments that spin–orbit coupling brings. The real moments on neptunium, and their order, may be quite different, or they may vanish.", "With moments on an open 5f shell, the gap in r²SCAN+rVV10 was typically one to two thirds of HSE06's in our tests, both without spin–orbit coupling, which may narrow them.", "With spin–orbit coupling a gap in r²SCAN+rVV10 is usually too narrow, so it needn't be nearer the real one than the gap without.", "r²SCAN+rVV10 can choose the wrong magnetic order, or give one to a crystal that really has none."], "caution": "Some of these results are doubtful; see the notes after them.", "values": {"sites": {"K1": {"Vzz_1e21_V_per_m2": -0.61, "asymmetry": 0.72, "Vzz_axis": "at 23° to its shortest bond (to Te)", "isotope": "39K", "quadrupole_coupling_size_MHz": 0.887, "highest_NQR_line_MHz": 0.48}, "K2": {"Vzz_1e21_V_per_m2": -0.54, "asymmetry": 0.7, "Vzz_axis": "at 46° to its shortest bond (to Te)", "isotope": "39K", "quadrupole_coupling_size_MHz": 0.784, "highest_NQR_line_MHz": 0.423}, "Ac": {"Vzz_1e21_V_per_m2": 4.66, "asymmetry": 0.3}, "Np": {"Vzz_1e21_V_per_m2": null}, "Te1": {"Vzz_1e21_V_per_m2": 3.19, "asymmetry": 0.54}, "Te2": {"Vzz_1e21_V_per_m2": -0.84, "asymmetry": 0.86}, "Te3": {"Vzz_1e21_V_per_m2": 3.58, "asymmetry": 0.7}}}, "structure": {"cell": {"a": 21.216, "b": 4.748, "c": 9.775, "beta": 105.74}, "sites": [["K", "2a", 0, 0, 0], ["K", "4i", 0.332, 0, 0.6657], ["Ac", "4i", 0.3352, 0, 0.1698], ["Np", "2c", 0, 0, 0.5], ["Te", "4i", 0.1567, 0, 0.5891], ["Te", "4i", 0.1715, 0, 0.0724], ["Te", "4i", 0.4974, 0, 0.2768]], "relaxed_in": "r²SCAN+rVV10", "starting_structure": "a calculated one from the Alexandria database"}, "ground_state": {"method": "r²SCAN+rVV10", "program": "dft", "energy_above_hull_meV_per_atom": 0, "magnetic_order": "antiferromagnetic"}, "notes_on_the_results": {"notes": ["In 10²¹ V/m², Vzz comes out as +4.52 (asymmetry 0.29) at Np. That isn't given as a value, since the f shell may be partly filled, and this calculation can't be relied on for which of its orbitals are filled.", "Where the asymmetry is near 1, Vzz's sign and axis say little.", "The remaining notes are on the crystal's structure and ground state.", "The ground state's band edges weren't searched for again with spin–orbit coupling, so its gap with that may be too wide."]}, "run_times": {"this_property": ["r²SCAN+rVV10 single point with electric field gradients (24 atoms, 60 k-points, spin-polarised): 3.6 min on 16 vCPUs (Intel Xeon)."]}}